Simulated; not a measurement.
{"formula": "Y2NbRuSi2", "space_group": "P-4m2", "property": "electric field gradients and quadrupole couplings", "method": {"name": "r²SCAN", "program": "dft", "known_error": "In our tests on 74 crystals, none a known magnet or with a U, 83 quadrupole couplings lay typically 10% from the measured ones, but small ones can be far off, and in four salts with nearly degenerate d orbitals Fe's Mössbauer splittings were mostly 1.6 to 3 times too large."}, "notes": ["The gradients are for atoms at rest. Vzz is the tensor's principal value of largest size. A coupling is the size of eQVzz/h, for the isotope's tabulated quadrupole moment Q (Stone, IAEA, INDC(NDS)-0833, 2021).", "The gradients are those of the magnetic state, whose order, uneven filling of the orbitals or slight distortion can give a site a gradient or an asymmetry that the structure's symmetry forbids. Where it makes a site's atoms differ, the largest is given. An NQR line leaves out the hyperfine field of that order, which would split it.", "The remaining notes are on the crystal's structure and ground state.", "r²SCAN can give a metal moments that are too large, or that the real one lacks, and can choose the wrong order."], "caution": "Some of these results are doubtful; see the notes after them.", "structure": {"cell": {"a": 3.97, "c": 7.506}, "sites": [["Y", "2g", 0, 0.5, 0.3474], ["Nb", "1a", 0, 0, 0], ["Ru", "1b", 0.5, 0.5, 0], ["Si", "2g", 0, 0.5, 0.7753]], "relaxed_in": "r²SCAN", "starting_structure": "a calculated one from the Open Quantum Materials Database"}, "values": {"sites": {"Y": {"Vzz_1e21_V_per_m2": -3.18, "asymmetry": 0.02}, "Nb": {"Vzz_1e21_V_per_m2": 1.6, "asymmetry": 0.0, "Vzz_axis": "along c", "isotope": "93Nb", "quadrupole_coupling_size_MHz": 12.4, "highest_NQR_line_MHz": 2.07}, "Ru": {"Vzz_1e21_V_per_m2": 5.06, "asymmetry": 0.0, "isotope": "101Ru", "quadrupole_coupling_size_MHz": 56.3, "highest_NQR_line_MHz": 16.9}, "Si": {"Vzz_1e21_V_per_m2": 1.99, "asymmetry": 0.68}}}, "ground_state": {"method": "r²SCAN", "program": "dft", "energy_above_hull_meV_per_atom": 84, "magnetic_order": "antiferromagnetic"}, "notes_on_the_results": {"notes": ["By Löwdin's projections, Nb's d orbitals hold 4.28 electrons, and dxy + dx²−y² − (dxz + dyz)/2 − dz² is −0.11, with z along the axis of Vzz. These counts move charge from anions to cations, so they compare only between sites with like neighbours, and to about 0.03 electron. A positive imbalance makes Vzz more positive, but uneven p orbitals, which aren't counted, often outweigh it.", "At Y, Ru and Si, a coarser mesh of k-points may change the gradient by up to a quarter, or by 0.04 × 10²¹ V/m² where it is small."]}, "run_times": {"this_property": ["r²SCAN single point with electric field gradients, 2 runs (12 atoms, spin-polarised): 24 s (392 k-points) and 48 s (768 k-points) on 16 vCPUs (AMD EPYC).", "r²SCAN single point (12 atoms, 392 k-points, spin-polarised): 40 s on 16 vCPUs (AMD EPYC).", "Together these used 30 vCPU-minutes."]}}